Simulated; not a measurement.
{"formula": "Ba2NbO3N", "space_group": "Immm", "property": "Bader charges", "method": {"name": "r²SCAN, with Bader's analysis of the density", "program": "our DFT code", "known_error": "In our tests on over 100 crystals, our DFT code's and VASP's mean charges of an element differed by 0.01 e in the median, and by about 0.3 e at most, in perchlorates, where our DFT code's match a calculation with all the electrons."}, "notes": ["A Bader charge is not an oxidation state: in a salt it's usually smaller, and in an alloy it also counts how the atoms share the space.", "Our own script averages the atoms' charges, and gives any maximum of the density on a bond between two like atoms of a non-metal or metalloid to those atoms."], "caution": "The crystal's structure or ground state is in some doubt; see the notes after the results.", "structure": {"cell": {"a": 4.102, "b": 4.116, "c": 13.481}, "sites": [["Ba", "4i", 0, 0, 0.3546], ["Nb", "2a", 0, 0, 0], ["O", "2b", 0, 0.5, 0.5], ["O", "4i", 0, 0, 0.1511], ["N", "2d", 0.5, 0, 0.5]], "relaxed_in": "r²SCAN", "starting_structure": "a calculated one from the Alexandria database"}, "values": {"mean_charges_e": {"Ba": 1.52, "Nb": 2.67, "O": -1.36, "N": -1.61}, "mean_basin_volumes_Å3": {"Ba": 23.8, "Nb": 9.2, "O": 14.5, "N": 13.6}}, "ground_state": {"method": "r²SCAN", "program": "our DFT code", "energy_above_hull_meV_per_atom": 44, "magnetic_order": "none"}, "notes_on_the_results": {"notes": ["The remaining notes are on the crystal's structure and ground state.", "The crystal lies 44 meV per atom above another structure of this formula, one from OQMD in space group Cmcm.", "At its size, the gap in r²SCAN is typically 20 to 40% too narrow, by our tests, and can be under half the real one."]}, "run_times": {"this_property": ["Our DFT code, r²SCAN single point with Bader charges (7 atoms, 336 k-points): 11 s on 4 vCPUs (AMD EPYC)."]}}